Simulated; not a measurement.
{"formula": "AuCd3", "space_group": "P6_3cm", "property": "optical response and colour of a metal", "method": {"name": "r²SCAN", "program": "dft", "known_error": "In our tests on 21 metals, its reflectance near 633 nm missed the measured one by 4 percentage points in the median, but by 19 to 28 in copper, TiN and AuAl₂, and in an earlier test by 38 in VN."}, "notes": ["The spectrum is that of independent particles, without local fields or spin–orbit coupling. The free electrons' damping isn't calculated, but taken as 0.1 eV. The transitions between bands are smeared by 0.1 eV, and their lifetimes, which would smooth peaks and dips, are left out.", "A reflectance is a flat surface's at normal incidence, and the colour is that of its mirror reflection in daylight. They and ε are means over polarisations. The film is free-standing and has that mean ε, and the sunlight is AM1.5G. The sphere is far smaller than the wavelength, and a value for a range is a mean over photon energy.", "r²SCAN puts the filled d bands of Au too high, so any transitions from them begin too low, in a true metal by some tenths of an eV.", "The lowest plasmon is taken as the first energy at which ε₁ rises through zero with an ε₂ under 2, or under 5 if that zero is sharp. The strongest peak of energy loss can lie far higher. Over 8 eV ε₁ often grazes zero, so the plasmon can be many eV wide, and another zero could have counted. Its energy hasn't been tested against measurement."], "caution": "The crystal's structure or ground state is in some doubt; see the notes after the results.", "values": {"unscreened_plasma_energy_of_free_electrons_eV": 6.23, "least_unscreened_plasma_energy_over_polarisations_eV": 5.47, "polarisation_of_plasmon_and_onset": "across c", "lowest_plasmon_eV": 8.35, "interband_onset_eV": null, "reflectance_percent": {"450 nm": 81, "550 nm": 77, "633 nm": 74, "650 nm": 73}, "permittivity_at_633_nm": {"ε1": -21, "ε2": 38}, "interband_ε2": {"0.5 eV": 56, "0.75 eV": 32, "1 eV": 17, "1.25 eV": 21, "1.5 eV": 42, "2 eV": 36, "3 eV": 7.1, "5 eV": 1.8}, "plasmonic_quality_−ε1/ε2_at_633_nm": 0.55, "colour_CIELAB": {"L*": 90, "a*": -1, "b*": -3, "C*": 3}, "sunlight_absorbed_by_an_opaque_piece_percent": 26, "daylight_through_a_10_nm_film_percent": 12, "width_of_hyperbolic_range_eV": 0.0, "absorption_of_a_small_sphere_in_water_um2_per_um3": {"400 to 700 nm": 7.5, "700 to 1350 nm": 3.7}, "mean_interband_ε2_from_800_to_2500_nm": 29}, "structure": {"cell": {"a": 8.227, "c": 8.53}, "sites": [["Au", "6c", 0.3298, 0, 0], ["Cd", "2a", 0, 0, 0.0738], ["Cd", "4b", "1/3", "2/3", 0.4599], ["Cd", "6c", 0.298, 0, 0.3291], ["Cd", "6c", 0.364, 0, 0.6711]], "relaxed_in": "r²SCAN", "starting_structure": "a measured one from the Crystallography Open Database"}, "ground_state": {"method": "r²SCAN", "program": "dft", "energy_above_hull_meV_per_atom": 0, "magnetic_order": "none"}, "notes_on_the_results": {"notes": ["The free electrons' plasma energy is 6.23 eV (6.6 across c and 5.5 along c). The plasmon is given for light polarised across c, where the crystal conducts best. With the transitions between bands, the lowest plasmon lies at 8.35 eV, where that polarisation's ε₁ rises through zero and ε₂, with the free electrons' part, is 1.1.", "Up to 8 eV, the mean ε₂ of the transitions between bands has local peaks of 49 at 1.7 eV and 1.9 at 7.2 eV. For light polarised across c, the ε₂ of the transitions between bands is already over 1 at 0.3 eV, the lowest energy that is looked at, so no onset is given. A clear window, in which it stays under 1 just above the plasmon, is looked for only where the plasmon lies under 5 eV.", "At 633 nm, depending on the polarisation, it reflects 72% across c and 76% along c, a contrast of 4 points.", "Between 0.5 and 5 eV, a small sphere of it in water absorbs with its most prominent peak at 4.68 eV, where its cross-section for each volume is 291 μm² per μm³ and ε is −3.6 + 1.7i. The sphere's plasmon needs ε₁ near −3.5 and a small ε₂.", "From 1.03 eV to 1.67 eV, ε₁ is negative for one polarisation and positive for another. But to count as hyperbolic it has to be larger in size than ε₂ in both, and no such range is 0.05 eV wide. Within that stretch it comes nearest at 1.20 eV, where ε is −14 + 17i across c and 20 + 25i along c.", "The remaining notes are on the crystal's structure and ground state.", "Learned potentials relaxed some other structures of this formula and put them higher, and DFT didn't calculate them, so one may still be lower."]}, "run_times": {"this_property": ["r²SCAN single point with independent-particle optics (24 atoms, 135 k-points, 382 bands, k·p interpolation between the k-points): 11 min on 4 vCPUs (Intel Xeon)."]}}